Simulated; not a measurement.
{"formula": "Rb2TbScTe4", "space_group": "P2/m", "property": "point defect", "of": {"defect": "Rb vacancy", "site": ["Rb", "1a", 0, 0, 0]}, "method": {"name": "HSE06 supercell at one k-point, with the atoms held where r²SCAN+rVV10 left them after a search in PBEsol, and corrected for its size", "program": "VASP 6.6.1, with our DFT code for the band gap and the permittivities, and pydefect 0.10.1 for the correction", "known_error": "This sort of defect wasn't checked systematically, but donors' levels deeper than 0.1 eV were 0.3 eV from measured ones on average, and anion vacancies' 0.5 eV; it binds localised holes less deeply than our study in r²SCAN, by up to 2 eV in the widest gaps."}, "notes": ["A shallow level's depth isn't the hybrid's own, since the model takes its mass and permittivity from the study in r²SCAN.", "The remaining notes are on the crystal's structure and ground state.", "Tb is calculated as trivalent, with its 4f electrons held in the core, so their moment and levels are left out. Its PAW file is pslibrary's, regenerated with an added f projector that was set by agreement with VASP.", "The gap in r²SCAN+rVV10 is typically 20 to 30% too narrow, by our tests."], "caution": "Some of these results are doubtful; see the notes after them.", "structure": {"cell": {"a": 7.626, "b": 4.399, "c": 8.792, "beta": 106.77}, "sites": [["Rb", "1a", 0, 0, 0], ["Rb", "1e", 0.5, 0.5, 0], ["Tb", "1f", 0, 0.5, 0.5], ["Sc", "1g", 0.5, 0, 0.5], ["Te", "2m", 0.2438, 0, 0.6996], ["Te", "2n", 0.2789, 0.5, 0.3059]], "relaxed_in": "r²SCAN+rVV10", "starting_structure": "a calculated one from the Alexandria database"}, "values": {"host_band_gap_eV": 1.72, "stable_charges": [0, -1], "further_charges_may_be_stable": true, "transition_levels": [{"charges": "0/-1", "above_valence_band_eV": 0.04, "below_conduction_band_eV": 1.68, "kind": "shallow acceptor"}]}, "ground_state": {"method": "r²SCAN+rVV10", "program": "our DFT code", "energy_above_hull_meV_per_atom": 8, "magnetic_order_without_4f_moments": "none"}, "notes_on_the_results": {"notes": ["Charges from +1 to −1 were calculated, in a supercell of 48 atoms whose images lie 9.8 Å apart. There, at one mean-value k-point, away from Γ, VASP relaxed six defect structures with PBEsol, and then, with r²SCAN+rVV10, the best at each charge that the defect held. A relaxation stops, often at its first step in the second functional, once it is predicted to gain under 4 meV more in the first or 8 meV in the second, and that gain is counted. One that runs out of steps may have up to 50 meV left. The size correction (after Kumagai and Oba) uses a static permittivity of 7.8 to 15.7 by axis. Of two sites it is on the one that is lowest at a charge of −1, by 0.03 eV in PBEsol. Its other charges were started only there, and on another site its levels may differ.", "VASP then ran HSE06 on two of the defect's structures and on the perfect cell, with the atoms held. Those are the states that were stable in r²SCAN or might become so, and the hybrid hasn't tested any other charge. The valence-band top is the perfect cell's highest level, moved by r²SCAN's step from its k-point to the true top, and the gap of 1.7 eV is HSE06's by our DFT code. Spin–orbit coupling is left out, and may narrow that gap by up to a few tenths of an eV. The 4f electrons of Tb are held in the core, so any band edge, level or trapping that they would bring is left out.", "As the Fermi level rises through the gap, the defect's charge goes from 0 to −1. (0/−1) is shallow: no deeper state of its hole was found, and a hydrogen-like model with a calculated band mass of 0.47 free-electron masses binds it by roughly 0.041 eV. No positive state was found to be stable in the gap (but no starting structure put a second hole into the first one's distortion).", "Counting from the valence-band top, the study from r²SCAN+rVV10's energies, in the same gap, has (0/−1) at 0.08 eV. That study's energy at a charge of 0 isn't plain r²SCAN's, whose self-interaction tends to spread a carrier. The trapped hole's energy is taken from its orbital, as calculated in the same structure without that carrier.", "At a charge of −1, its 6 nearest Te (at first 3.64 Å away) move by under 0.05 Å on average, and its 6 nearest Rb (at first 4.40 Å away) move about 0.15 Å inwards."]}, "run_times": {"this_property": ["Our DFT code, r²SCAN single point, 2 runs (8 atoms): 7 s (36 k-points) and 17 s (140 k-points) on 4 vCPUs (Intel Xeon).", "Our DFT code, r²SCAN single point with band energies (8 atoms, 36 k-points, bands at 96 k-points): 14 s on 16 vCPUs (Intel Xeon).", "Our DFT code, r²SCAN single point with band energies, 2 runs (8 atoms): 12 s (36 k-points, bands at 21 k-points) and 13 s (72 k-points, bands at 4 k-points) on 4 vCPUs (Intel Xeon).", "Our DFT code, HSE06 single point with band energies (8 atoms, 48 k-points, bands at 1 k-point): 1.9 min on 16 vCPUs (Intel Xeon).", "Our DFT code, r²SCAN DFPT Γ-point phonons, permittivity and Born charges with their ground state (8 atoms, 80 k-points, 384-point k-mesh for the field's response in a reduced basis, 672-point k-mesh for the sum of the electric susceptibility): 9.0 min on 16 vCPUs (Intel Xeon).", "pydefect, finite-size charge corrections, 9 runs: 2 to 4 s each on 4 vCPUs (AMD EPYC), summing to 25 s.", "Its runs, timed or not, include those on the perfect crystal, and the semilocal search for the defect's structures."]}}